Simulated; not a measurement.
{"formula": "Y6ZnGe2S14", "space_group": "P3", "property": "second-order optical susceptibility", "method": {"name": "r²SCAN perturbation theory to third order, for the electrons at low frequency with the ions held", "program": "The DFT code, with our own scripts for the figures over directions", "known_error": "In our tests on 17 crystals with gaps over 1.5 eV in r²SCAN, a main entry was typically 15% from the one measured with infrared light and at worst 3 times it, in NaNO₂, and small entries were far rougher."}, "notes": ["The response has local fields but no excitons, and keeps r²SCAN's own gap, which is about 2.5 eV on its k-mesh, though a mesh can miss the band edges.", "d is half of χ⁽²⁾, in Voigt's notation with x along a and z along c. Symmetry, and Kleinman's at low frequency, gives the entries that aren't listed, and all change sign in the inverted crystal.", "A powder's d is Kurtz and Perry's root mean square over orientations, which ignores phase matching. The largest d is a size, without its sign.", "The remaining notes are on the crystal's structure and ground state.", "The gap in r²SCAN is typically 20 to 30% too narrow, by our tests."], "values": {"powder_d_pm_per_V": 1.42, "largest_d_with_pump_and_harmonic_polarised_alike_pm_per_V": 2.02, "light_polarised_for_that_d": "along c", "d_pm_per_V": {"d33": -2.02, "d22": -1.45, "d11": 0.34, "d31": -0.28}, "refractive_indices_for_light_polarised": {"across c": 2.591, "along c": 2.633}, "miller_ratio_pm_per_V": 0.007}, "structure": {"cell": {"a": 9.746, "c": 5.917}, "sites": [["Y", "3d", 0.1428, 0.3592, 0], ["Y", "3d", 0.3591, 0.2178, 0.5086], ["Zn", "1a", 0, 0, 0.2921], ["Ge", "1b", "1/3", "2/3", 0.4222], ["Ge", "1c", "2/3", "1/3", 0.9335], ["S", "1b", "1/3", "2/3", 0.7943], ["S", "1c", "2/3", "1/3", 0.3043], ["S", "3d", 0.1015, 0.251, 0.5592], ["S", "3d", 0.0963, 0.5727, 0.2647], ["S", "3d", 0.2483, 0.1457, 0.0785], ["S", "3d", 0.5227, 0.0965, 0.7744]], "relaxed_in": "r²SCAN", "starting_structure": "a calculated one from the Materials Project"}, "ground_state": {"method": "r²SCAN", "program": "dft", "energy_above_hull_meV_per_atom": 11, "magnetic_order": "none"}, "notes_on_the_results": {"notes": ["Miller's ratio is the powder's d over the cube of the mean linear susceptibility. The run bounds its own numerical error at 0.04 pm/V in an entry of d."]}, "run_times": {"this_property": ["r²SCAN DFPT Raman tensors and χ⁽²⁾ with their ground state (23 atoms, 36 k-points, 96-point k-mesh for the density and further k-points of its own for the field's response): 5.3 min on 16 vCPUs (Intel Xeon)."]}}